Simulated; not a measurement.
{"formula": "BiGeTe3", "space_group": "P-31m", "property": "surface energy and band edges", "of": {"face": "(1 0 -1 2)", "termination": "Te, with Te at 1.06 Å, BiGe at 1.75 Å, Te at 2.11 Å and Te at 3.15 Å beneath it as cut"}, "method": {"name": "r²SCAN+rVV10 on a slab, with HSE06 for the band edges that are marked so", "program": "dft", "known_error": "In our tests on ten faces, ionisation energies were on average 0.4 eV off in HSE06 and 0.8 in r²SCAN, and up to 1.1 and 1.7 too low (MgO), and seven faces' affinities 0.3 and 0.4 eV off on average, and up to 0.9 and 1.2; the surface energy is untested."}, "notes": ["Layers, chains or molecules can stay where the learned potential left them, with forces under the limit, so the outer atoms' moves are unsure.", "The cut isn't flat, but goes round some atoms.", "The cut breaks 3.7 Bi–Te (3.17 Å) bonds per nm², for the two new faces together.", "The slab is bare and stoichiometric. A learned potential (PET-OMat) chose its cut and starting positions, from which r²SCAN+rVV10 relaxed it, with its middle held. A reconstruction may have been missed.", "The remaining notes are on the crystal's structure and ground state.", "Without spin–orbit coupling, the gap in r²SCAN+rVV10 of a compound of Pb, Bi or Po can be far wider than the real one, as it is in PbTe and Bi₂Te₃.", "With spin–orbit coupling a gap in r²SCAN+rVV10 is usually too narrow, so it needn't be nearer the real one than the gap without."], "caution": "Some of these results are doubtful; see the notes after them.", "values": {"surface_energy_J_per_m2": 0.32, "ionisation_energy_eV": 5.0, "electron_affinity_eV": 4.51, "ionisation_energy_hse06_eV": 5.13, "electron_affinity_hse06_eV": 4.38, "gap_at_face_eV": 0.49, "tensile_surface_stress_averaged_over_directions_N_per_m": 0.2, "outer_atoms_move_out_from_slab_middle_A": {"Te": -0.07}}, "structure": {"cell": {"a": 7.359, "c": 7.258}, "sites": [["Bi", "2c", "1/3", "2/3", 0], ["Ge", "2e", 0, 0, 0.1661], ["Te", "6k", 0.3349, 0, 0.277]], "relaxed_in": "r²SCAN+rVV10", "starting_structure": "a calculated one, made by putting other elements into a structure from the Materials Project or the Crystallography Open Database and relaxing it with the learned potential PET-OMat", "slab": {"atoms": 60, "thickness_A": 18.9, "surface_cell": {"a": 7.36, "b": 14.67, "gamma": 90.0}}}, "ground_state": {"method": "r²SCAN+rVV10", "program": "dft", "energy_above_hull_meV_per_atom": 0, "magnetic_order": "none"}, "notes_on_the_results": {"notes": ["The values leave out spin–orbit coupling, which takes the crystal's gap from 0.49 to 0.00 eV, and can move both band edges. If it inverts the bands, the real face may have states that cross the gap.", "Another cut of this face gives 0.41 J/m²."]}, "run_times": {"this_property": ["The learned potential PET-OMat, first guess at the structure, which DFT may not use (10 atoms): 9 s on 4 vCPUs (AMD EPYC).", "The learned potential PET-OMat, screening and relaxations of candidate slabs, 3 runs (at most 128 atoms): from 74 s (1 face) to 4.8 min (14 faces) on 16 vCPUs, summing to 7.7 min.", "r²SCAN+rVV10 relaxation in a fixed cell, 10 runs (cell with vacuum): from 12 s (30 atoms, 9 k-points, 2 steps) to 5.9 min (140 atoms, 2 k-points, 9 steps) on 16 vCPUs (AMD EPYC), summing to 26 min.", "r²SCAN+rVV10 single point, 4 runs: from 12 s (10 atoms, 80 k-points) to 24 s (10 atoms, 180 k-points) on 4 vCPUs (AMD EPYC), summing to 72 s.", "r²SCAN+rVV10 single point, 12 runs: from 9 s (30 atoms, 16 k-points, cell with vacuum) to 5.1 min (140 atoms, 6 k-points, cell with vacuum) on 16 vCPUs (AMD EPYC), summing to 18 min.", "r²SCAN+rVV10 single point with band energies, 5 runs (cell with vacuum): from 15 s (30 atoms, 16 k-points, bands at 7 k-points) to 8.9 min (140 atoms, 6 k-points, bands at 9 k-points) on 16 vCPUs (AMD EPYC), summing to 21 min.", "r²SCAN+rVV10 single point with band energies (10 atoms, 4×4×4 k-mesh, bands at 1 k-point): 10 s on 4 vCPUs (AMD EPYC).", "HSE06 single point with band energies (10 atoms, 4×4×4 k-mesh, bands at 1 k-point): 37 s on 16 vCPUs (AMD EPYC).", "HSE06 single point (20 atoms, 9 k-points, cell with vacuum): 3.2 min on 16 vCPUs (AMD EPYC).", "HSE06 single point, 2 runs (40 atoms, 6 k-points, cell with vacuum): 1.9 to 2.4 h each on 32 vCPUs (AMD EPYC).", "Together these used 158 vCPU-hours.", "These runs were for 5 cuts of its faces together."]}}